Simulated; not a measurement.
{"formula": "CuZn2WO6", "space_group": "P1", "property": "effective masses", "method": {"name": "r²SCAN without spin–orbit coupling or phonons, as the bare bands' conductivity masses, averaged over each edge's carriers at 300 K", "program": "The DFT code and BoltzTraP2 26.3.1"}, "notes": ["A carrier's mass is the harmonic mean over directions.", "The distance to the next band is the least at one k-point, among the states within 0.1 eV of the edge.", "Spin–orbit coupling on its heavy atoms can change the masses markedly.", "The moments are held in their order, which a real crystal may have lost at 300 K. Another order, even of nearly the same energy, can halve or double a heavy mass.", "The remaining notes are on the crystal's structure and ground state.", "r²SCAN can choose the wrong magnetic order, or give one to a crystal that really has none."], "caution": "Some of these results are doubtful; see the notes after them.", "values": {"electron_mass_mₑ": 5.6, "electron_masses_by_direction_mₑ": {"at 6° from [110]": 3.9, "at 6° from [1−10]": 4.2, "at 7° from the normal to the ab plane": 30}, "electron_density_of_states_mass_mₑ": 9.8, "effective_density_of_conduction_states_at_300_K_per_cm3": 7.7e+20, "distance_to_the_next_conduction_band_of_its_spin_eV": 1.06, "hole_mass_mₑ": 4.9, "hole_masses_by_direction_mₑ": {"at 23° from the normal to the ac plane": 3.3, "at 20° from [101]": 4.4, "at 17° from the normal to the ab plane": 12}, "hole_density_of_states_mass_mₑ": 7.6, "effective_density_of_valence_states_at_300_K_per_cm3": 5.3e+20, "distance_to_the_next_valence_band_of_its_spin_eV": 0.26}, "structure": {"cell": {"a": 4.906, "b": 5.33, "c": 5.353, "alpha": 64.22, "beta": 63.94, "gamma": 89.94}, "sites": [["Cu", "1a", 0, 0, 0], ["Zn", "1a", 0.1927, 0.6836, 0.5421], ["Zn", "1a", 0.7523, 0.1419, 0.5541], ["W", "1a", 0.488, 0.4961, 0.0067], ["O", "1a", 0.145, 0.2356, 0.1328], ["O", "1a", 0.2398, 0.7394, 0.1435], ["O", "1a", 0.4968, 0.3368, 0.3832], ["O", "1a", 0.5476, 0.7462, 0.5903], ["O", "1a", 0.799, 0.3053, 0.8245], ["O", "1a", 0.8809, 0.8141, 0.8162]], "relaxed_in": "r²SCAN", "starting_structure": "a calculated one from the Materials Project"}, "ground_state": {"method": "r²SCAN", "program": "dft", "energy_above_hull_meV_per_atom": 84, "magnetic_order": "antiferromagnetic"}, "notes_on_the_results": {"notes": ["The gap of these bands, 1.51 eV, is well under HSE06's, 3.46, but HSE06 can overstate the gaps of such compounds, so either may be the nearer.", "The magnetic cell is twice as large as the crystal's primitive cell. That folds the bands, so the next band can be the same one, brought from another wavevector.", "The remaining notes are on the crystal's structure and ground state.", "Without a U, the gap in r²SCAN of a compound with moments on an open d shell can be several times too narrow."], "on_the_method": {"known_error": "We have no test on magnets or on bands as narrow as its electrons' and holes', whose masses depend strongly on the functional, and whose real carriers often hop as small polarons."}}, "run_times": {"this_property": ["r²SCAN single point with band energies, 5 runs (20 atoms, 196 k-points, spin-polarised): from 35 s (bands at 1 k-point) to 93 s (bands at 312 k-points) on 16 vCPUs (AMD EPYC), summing to 6.0 min.", "BoltzTraP2, band interpolation and Boltzmann transport (20 atoms, 8 bands, 418 irreducible k-points): 5 s on 4 vCPUs (AMD EPYC).", "Together these used 96 vCPU-minutes."]}}